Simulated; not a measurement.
{"formula": "Ba4CaMo3O12", "space_group": "Immm", "property": "magnetic ordering temperature, exchange couplings and magnons", "method": {"name": "r²SCAN linear response, with a classical Monte Carlo", "program": "The DFT code and UppASD 6.0.2", "known_error": "On insulators it came within a fifth of the measured ordering temperature for 10 of 16 in our first test, but within a quarter for only 3 of 11 in a second, where it gave 0.5 to 5 times the measured one."}, "notes": ["The spins are turned slightly, with all the electrons free to relax, and the energy is mapped on E = −Σ J e·e over pairs of unit vectors, so a positive J favours parallel spins.", "The response is on a k-mesh of 216 points, with 412 empty bands and a smearing of 0.1 eV.", "The response leaves out the U with which the crystal was relaxed.", "The Curie–Weiss temperature is much rougher than an ordering temperature, and can have the wrong sign where couplings compete.", "An element's sites are numbered as they come in the structure.", "The remaining notes are on the crystal's structure and ground state.", "The gap in r²SCAN+U may be too narrow, but a U on Mo or W can also open a gap in a crystal that is really a metal.", "r²SCAN+U can choose the wrong magnetic order, or give one to a crystal that really has none.", "With a U, an order of the d orbitals can distort a crystal far more than it really does."], "structure": {"cell": {"a": 8.214, "b": 8.302, "c": 8.314}, "sites": [["Ba", "8k", 0.25, 0.25, 0.25], ["Ca", "2a", 0, 0, 0], ["Mo", "2b", 0, 0.5, 0.5], ["Mo", "2c", 0.5, 0.5, 0], ["Mo", "2d", 0.5, 0, 0.5], ["O", "4e", 0.2728, 0, 0], ["O", "4f", 0.2485, 0.5, 0], ["O", "4g", 0, 0.2742, 0], ["O", "4h", 0, 0.2563, 0.5], ["O", "4i", 0, 0, 0.2649], ["O", "4j", 0.5, 0, 0.2513]], "relaxed_in": "r²SCAN+U (U = 2.7 eV on Mo)", "starting_structure": "a calculated one from the Alexandria database"}, "values": {"neel_temperature_K": null}, "ground_state": {"method": "r²SCAN+U", "program": "dft", "energy_above_hull_meV_per_atom": 18, "magnetic_order": "antiferromagnetic"}, "notes_on_the_results": {"notes": ["Since this calculation closes the gap, none of the figures below is given as a value.", "In this calculation it is a metal, although the ground state has a gap, so what follows are a metal's couplings and may be far from the insulator's. Its spins are Mo1 0.72, Mo2 1.52 and Mo3 0.92 μB, with what they induce around them.", "The chief couplings in meV, each with the first atom's number of such neighbours and how their spins lie: Mo2–Mo3 +10.5 (2 at 4.11 Å, parallel), −1.2 (4 at 5.87 Å, opposed); Mo1–Mo2 −26.5 (2 at 4.15 Å, opposed), +0.5 (4 at 5.84 Å, parallel); Mo1–Mo3 +0.29 (2 at 4.16 Å, parallel), +0.42 (4 at 5.84 Å, opposed); Mo1–Mo1 +4.5 (2 at 8.31 Å, parallel), +1.0 (2 at 8.31 Å, parallel). They are chosen by strength, number and nearness, and the strongest left out is Mo2–Mo2 +1.4 (2 at 8.21 Å, parallel).", "All of one atom's couplings add up to: Mo1 +64.0, Mo2 +79.1, Mo3 +20.7 meV. In such a sum each counts as positive where it favours this order. The model fades them out between 7 and 14 Å, and each sum is of the faded ones, though the chief couplings are given whole. In the model, parallel spins lie 36 meV per spin above this order, with the structure held.", "In the model this order is stable against every small turn, so no spiral, canting or other order lies lower.", "In a classical Monte Carlo (UppASD) it orders at 110 K, against 247 K in mean field. Pairs with the small moments of Mo1 and Mo3 carry 96% of the couplings. Such moments change their size as they turn, which the model leaves out, so the temperatures are rough. The Curie–Weiss temperature is −45 K.", "Magnons, by UppASD's linear spin-wave theory without anisotropy: their band is 205 meV wide, and long waves travel at 23 km/s in the fastest direction and 6.8 in the slowest. The higher magnons would be broadened by the electrons' spin flips.", "The remaining notes are on the crystal's structure and ground state.", "The crystal's structure is within 0.1 Å of space group I4/mmm.", "The crystal's relaxation began in space group Im-3m with 20 atoms in the primitive cell, and didn't keep that symmetry."]}, "run_times": {"this_property": ["r²SCAN single point (40 atoms, 36 k-points, spin-polarised, light settings): 33 s on 16 vCPUs (AMD EPYC).", "r²SCAN single point with exchange couplings (40 atoms, 216 k-points, spin-polarised): 2.1 h on 32 vCPUs (Intel Xeon).", "UppASD, classical Heisenberg Monte Carlo temperature scan with the model's ground state and spin waves (6 spins and 390 couplings per cell, supercells of some thousands of spins): 19 s on 16 vCPUs (Intel Xeon).", "Together these used 66 vCPU-hours."]}}